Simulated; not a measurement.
{"subject": "A step of wet etching: the Si–H bond of SiH(GeH₃)F–H, attacked in water by HO₂⁻, as an oxidant, with 3 further water molecules", "context": "The cluster is a free molecule that stands for one site of SiGe, with no lattice to hold it. The etchant is met in the SC-1 clean. Clusters and etchants are crossed systematically, so this needn't be a workable etch, and one step's rate isn't a film's etch rate.", "cluster_smiles": "F[SiH:1]([GeH3])[H:2]", "etchant_smiles": "[O-:3][OH:4]", "numbered_atoms": "1 is the centre, 2 leaves it, and 3 or an atom like it attacks, and parts from 4. Protons on N, O, S and halogens are free to move, so the names are of the starting forms.", "total_charge": -1, "method": {"search": "A learned potential (OrbMol-v2), with a correction for the solvent that we fitted to DFT, searched at random for the complexes, intermediates and saddles, with protons passing directly or by way of the other molecules. It kept only paths on which the named etchant breaks the named bond, though a water may bind the centre too, and which leave the cluster's other bonds whole. So an attack by another of the molecules, on another bond or on a capping group may be faster. Most of that search ran on a quicker network that we taught to copy the potential, which then refined the lowest. All structures are closed shells, so no path by way of radicals, or of the solid's own electrons and holes, was searched.", "structures_and_vibrations": "B3LYP-D4 in PySCF, in a C-PCM continuum of water with SMD's radii (but at least 2 Å for metals), then converged the lowest candidates, followed each saddle downhill to both its ends by relaxations in short steps, and gave the vibrations, by differences of its forces. Its basis is def2-SVP on H to F, and def2-TZVP on heavier atoms without the main groups' f functions, with diffuse functions on N, chalcogens and halogens. Every structure, vibration and energy here is from DFT or beyond. ", "energies": "Final energies are single points by PySCF, in the def2-TZVPD basis with density fitting, in SMD's continuum of water at 25 °C, with SMD18's radii for Br and I and at least 2 Å for each metal. Elements past Kr have def2's scalar-relativistic core potentials, and there is no other relativity, no spin–orbit coupling and no counterpoise correction. The second continuum is C-PCM, with 1.2 times the van der Waals radii (1.32 Å for H, and at least 2.4 Å for metals) and no surface tensions. The values in a vacuum are on the same structures. There most ions with two or more negative charges don't bind their last electrons, which only the basis holds in. CCSD(T) is a composite estimate of its basis limit in a vacuum, with ωB97M-V's solvation energy added: Hartree–Fock in quadruple zeta, MP2's correlation extrapolated from triple and quadruple zeta (both by PySCF), and Psi4's DLPNO-CCSD(T) less its local MP2 in triple zeta, with its normal cut-offs, but for a tight one on pairs and looser ones on triples. The bases are jun-cc-pV(n+d)Z for H, B to F and Al to Cl, cc-pwCVnZ for the d block, and aug-cc-pwCVnZ less its highest diffuse shell for the heavier p block, with core potentials from Cu on. The d block's outer cores and the heavier p block's d shells are correlated, and other cores are frozen. On 14 small reactions of ours, the local approximation was 0.014 eV (0.6% of their mean size) from canonical CCSD(T) on average, and at most 0.04 eV (3%), and bound every complex a little too weakly.", "charges_and_bond_orders": "Charges, Wiberg's bond orders (both in intrinsic atomic orbitals) and frontier levels are ωB97M-V's in SMD. Atoms are numbered by their lines in that point's own structure, and angles are in degrees.", "free_energies": "A free energy adds to each method's energy the zero-point and thermal terms of a rigid rotor and harmonic oscillator, with Grimme's free-rotor entropy for soft modes, at 1 mol/L. Each state is the lowest arrangement that was found for it, with no symmetry number or entropy of conformers, so values are for one bond. Changes of conformer and of hydrogen bonds, the moves of protons away from an intermediate's centre or within the reactants' and products' complexes, and a metal's uptake of water are all taken to be fast.", "barriers_and_rates": "The barrier is the largest rise in free energy along the path, from the separate reactants, their complex, or any intermediate that is reached before that rise's top. B3LYP-D4, with estimated thermal terms, judges which minima off the path are so reached. But where such a minimum seemed deep enough to raise the barrier, and its way in lay within about 30 kJ/mol of that top, ωB97M-V at 25 °C settles it for all methods. Every method's barrier is along the path that is lowest by ωB97M-V, which needn't be its own lowest. Rates are Eyring's, with no tunnelling or recrossing. The continuum is that of pure water at 25 °C at every temperature, which is a rough stand-in for a hot or concentrated bath, and its own entropy is counted in the energy. Bringing molecules together costs a gas's entropy here, so a barrier from the separate reactants probably grows too fast with temperature, by roughly 15 kJ/mol in 100 K, and these rates give no reliable activation energy."}, "known_errors": "These calculations missed their check against measurements, in every method. On 31 measured rates of molecules in water, ωB97M-V's barriers are 13 kJ/mol (17%) off on average, which is over a hundredfold in rate. It orders 49 of 53 clearly different pairs of molecules' rates rightly, but its differences are about as far off as the measured ones are large. Against 19 etch rates of Si, Ge and their compounds, each taken as one site's barrier, it's 27 kJ/mol (30%) off, and orders only 16 of 21 clear pairs rightly, so it doesn't predict selectivities. Its 22 activation energies are 30 kJ/mol (51%) too low on average. No molecule tested an oxidation, fluoride's attack on Si, or any bond of Si or Ge but Si–O, and nothing tested HfO₂, ZrO₂, a low-k film or any III–V compound but AlN. For Si–Si and Si–H bonds, ωB97M-V's barriers are 4 kJ/mol (5%) off on average against five etch rates of silicon, in baths with no oxidant. In our oxidations by peroxides, ωB97M-V is on average 14 kJ/mol (about 12% of the barrier) above CCSD(T) at 100 highest saddles whose O–O is over 1.7 Å, by up to 49, but on average level with it at 292 shorter ones. So a barrier with a long O–O is probably too high, and its choice between two mechanisms with unlike O–O lengths is unreliable. The products' complex is the lowest oxidised form that was found, which may lie further steps beyond the last saddle. In our own tests, three new searches in place of the one, with an earlier and less thorough way of following them up, moved 102 barriers by 4 kJ/mol (6%) on average, 13 of them by over 10, and by at most 26. Converging and vibrating the structures again in a triple-zeta basis on every atom moved 21 smaller cases' barriers by 1.2 kJ/mol (1.4%) on average, and by at most 4. The forces leave out the grid's response. Adding it, on a finer grid, moved 34 structures' free energies by 0.3 kJ/mol on average (0.4% of a typical barrier), and by at most 3.", "separate_reactants": {"about": "The zero of every level is the cluster alone at 1 mol/L, and the etchant together with its waters at 1 mol/L, each in the continuum. The etchant's waters are arranged as in a further search, for forms with fewer hydrogen bonds, whose softer vibrations lower the free energy. ", "cluster": {"centre": "Si2", "centre's_charge": 0.96, "centre's_neighbours": [{"atoms": "Si2–H4", "group": "H, which leaves", "length_ang": 1.482, "bond_order": 0.92, "charge": -0.16}, {"atoms": "Si2–F1", "group": "F", "length_ang": 1.641, "bond_order": 0.6, "charge": -0.6, "hydrogen_bonds_accepted": 0, "angle_from_the_leaving_atom": 106}, {"atoms": "Si2–Ge3", "group": "GeH₃", "length_ang": 2.388, "bond_order": 0.97, "charge": 0.2, "angle_from_the_leaving_atom": 113}, {"atoms": "Si2–H5", "group": "H", "length_ang": 1.482, "bond_order": 0.92, "charge": -0.16, "angle_from_the_leaving_atom": 110}], "highest_filled_eV": -10.091, "lowest_empty_eV": 0.988}, "etchant_with_its_waters": {"molecules": "HO₂⁻ + 3 H₂O", "highest_filled_eV": -8.871, "imaginary_modes_counted_as_real_per_cm": ["54i"]}}, "mechanism": "oxidation in several steps", "lowest_path_found": [{"point": "the reactants' complex", "molecules": "GeSiH₅F + HO₂⁻ + 3 H₂O", "free_energy_at_25_C_kJ_per_mol": {"ωB97M-V": 35.0, "PBE0-D3(BJ)": 35.2, "r²SCAN-D4": 33.4, "LC-ωPBE-D3(BJ)": 36.8, "CCSD(T)": 36.5, "ωB97M-V in C-PCM": 40.9}, "energy_without_thermal_terms_by_ωB97M-V_kJ_per_mol": -19.0, "centre": "Si2", "centre's_charge": 0.94, "centre's_neighbours": [{"atoms": "Si2–H4", "group": "H, which leaves", "length_ang": 1.482, "bond_order": 0.92, "charge": -0.15}, {"atoms": "Si2–F1", "group": "F", "length_ang": 1.647, "bond_order": 0.59, "charge": -0.58, "hydrogen_bonds_accepted": 1, "angle_from_the_leaving_atom": 105}, {"atoms": "Si2–Ge3", "group": "GeH₃", "length_ang": 2.387, "bond_order": 0.98, "charge": 0.2, "angle_from_the_leaving_atom": 112}, {"atoms": "Si2–H10", "group": "H", "length_ang": 1.481, "bond_order": 0.92, "charge": -0.16, "angle_from_the_leaving_atom": 110}]}, {"point": "held point 1", "what": "No lower saddle was found for this part, in which Si2–O5 forms. In its place this is the structure relaxed with Si2–O5 held apart, from which DFT falls to the bonded side when it's let go.", "force_left_on_that_bond_eV_per_ang": 0.11, "free_energy_at_25_C_kJ_per_mol": {"ωB97M-V": 34.4, "PBE0-D3(BJ)": 35.3, "r²SCAN-D4": 33.7, "LC-ωPBE-D3(BJ)": 36.6, "CCSD(T)": 35.4, "ωB97M-V in C-PCM": 42.0}, "energy_without_thermal_terms_by_ωB97M-V_kJ_per_mol": -24.7, "note": "By ωB97M-V, with the thermal terms, it lies under a neighbouring minimum, and so is no barrier from that side.", "centre": "Si2", "centre's_charge": 0.95, "centre's_neighbours": [{"atoms": "Si2–H4", "group": "H, which leaves", "length_ang": 1.481, "bond_order": 0.92, "charge": -0.16}, {"atoms": "Si2–F1", "group": "F", "length_ang": 1.645, "bond_order": 0.59, "charge": -0.6, "hydrogen_bonds_accepted": 0, "angle_from_the_leaving_atom": 105}, {"atoms": "Si2–Ge3", "group": "GeH₃", "length_ang": 2.389, "bond_order": 0.97, "charge": 0.2, "angle_from_the_leaving_atom": 113}, {"atoms": "Si2–O5", "group": "O(O)", "length_ang": 3.366, "bond_order": 0.04, "charge": -0.55, "hydrogen_bonds_accepted": 3, "angle_from_the_leaving_atom": 77}, {"atoms": "Si2–H10", "group": "H", "length_ang": 1.479, "bond_order": 0.92, "charge": -0.16, "angle_from_the_leaving_atom": 111}]}, {"point": "intermediate 1", "what": "an adduct", "molecules": "GeSiH₆O₂F⁻ + 3 H₂O", "free_energy_at_25_C_kJ_per_mol": {"ωB97M-V": -23.5, "PBE0-D3(BJ)": -20.4, "r²SCAN-D4": -24.9, "LC-ωPBE-D3(BJ)": -16.6, "CCSD(T)": -17.3, "ωB97M-V in C-PCM": -33.6}, "energy_without_thermal_terms_by_ωB97M-V_kJ_per_mol": -96.0, "centre": "Si2", "centre's_charge": 0.98, "centre's_neighbours": [{"atoms": "Si2–H4", "group": "H, which leaves", "length_ang": 1.491, "bond_order": 0.89, "charge": -0.21}, {"atoms": "Si2–F1", "group": "F", "length_ang": 1.77, "bond_order": 0.41, "charge": -0.69, "hydrogen_bonds_accepted": 0, "angle_from_the_leaving_atom": 91}, {"atoms": "Si2–Ge3", "group": "GeH₃", "length_ang": 2.416, "bond_order": 0.89, "charge": 0.13, "angle_from_the_leaving_atom": 122}, {"atoms": "Si2–O5", "group": "O(O)", "length_ang": 1.843, "bond_order": 0.47, "charge": -0.56, "hydrogen_bonds_accepted": 1, "angle_from_the_leaving_atom": 92}, {"atoms": "Si2–H10", "group": "H", "length_ang": 1.49, "bond_order": 0.89, "charge": -0.21, "angle_from_the_leaving_atom": 116}]}, {"point": "saddle 1", "what": "Between the two ends of its descents, H4–O5 forms, Si2–H4 breaks, O5–O6 breaks and H18 moves from O8 to O6.", "unstable_mode_per_cm": "691i", "that_mode_mostly_changes": ["H4–O5", "O5–O6"], "free_energy_at_25_C_kJ_per_mol": {"ωB97M-V": 51.4, "PBE0-D3(BJ)": 34.0, "r²SCAN-D4": -2.9, "LC-ωPBE-D3(BJ)": 75.4, "CCSD(T)": 36.2, "ωB97M-V in C-PCM": 44.6}, "energy_without_thermal_terms_by_ωB97M-V_kJ_per_mol": -16.0, "centre": "Si2", "centre's_charge": 1.09, "centre's_neighbours": [{"atoms": "Si2–H4", "group": "H, which leaves", "length_ang": 1.615, "bond_order": 0.52, "charge": -0.15}, {"atoms": "Si2–F1", "group": "F", "length_ang": 1.688, "bond_order": 0.49, "charge": -0.64, "hydrogen_bonds_accepted": 0, "angle_from_the_leaving_atom": 159}, {"atoms": "Si2–Ge3", "group": "GeH₃", "length_ang": 2.401, "bond_order": 0.9, "charge": 0.13, "angle_from_the_leaving_atom": 94}, {"atoms": "Si2–O5", "group": "O(O)", "length_ang": 1.704, "bond_order": 0.66, "charge": -0.57, "hydrogen_bonds_accepted": 1, "angle_from_the_leaving_atom": 61}, {"atoms": "Si2–H10", "group": "H", "length_ang": 1.491, "bond_order": 0.86, "charge": -0.21, "angle_from_the_leaving_atom": 94}], "other_changing_bonds": [{"atoms": "H4–O5", "length_ang": 1.695, "bond_order": 0.23}, {"atoms": "O5–O6", "length_ang": 1.735, "bond_order": 0.67}]}, {"point": "the products' complex", "molecules": "GeSiH₄OF⁻ + 4 H₂O", "free_energy_at_25_C_kJ_per_mol": {"ωB97M-V": -446.1, "PBE0-D3(BJ)": -442.8, "r²SCAN-D4": -446.1, "LC-ωPBE-D3(BJ)": -444.0, "CCSD(T)": -458.7, "ωB97M-V in C-PCM": -450.3}, "energy_without_thermal_terms_by_ωB97M-V_kJ_per_mol": -514.4, "centre": "Si2", "centre's_charge": 1.31, "centre's_neighbours": [{"atoms": "Si2–H4", "group": "H(O), which leaves", "length_ang": 2.794, "bond_order": 0, "charge": 0.38}, {"atoms": "Si2–F1", "group": "F", "length_ang": 1.651, "bond_order": 0.57, "charge": -0.61, "hydrogen_bonds_accepted": 0}, {"atoms": "Si2–Ge3", "group": "GeH₃", "length_ang": 2.398, "bond_order": 0.9, "charge": 0.11}, {"atoms": "Si2–O5", "group": "O", "length_ang": 1.591, "bond_order": 0.97, "charge": -1.04, "hydrogen_bonds_accepted": 2}, {"atoms": "Si2–H10", "group": "H", "length_ang": 1.491, "bond_order": 0.84, "charge": -0.22}], "imaginary_modes_counted_as_real_per_cm": ["47i", "20i"]}], "barrier": {"at_25_C_kJ_per_mol": {"ωB97M-V": 74.9, "PBE0-D3(BJ)": 54.5, "r²SCAN-D4": 33.7, "LC-ωPBE-D3(BJ)": 92.0, "CCSD(T)": 53.5, "ωB97M-V in C-PCM": 78.2}, "range_over_the_methods_kJ_per_mol": 58.3, "that_range_as_percent_of_ωB97M-V's_barrier": 78, "by_ωB97M-V_it_runs": "from intermediate 1 to saddle 1", "its_parts_by_ωB97M-V_kJ_per_mol": {"energy_in_a_vacuum": 69.8, "the_continuum": 10.2, "zero_point_energy": -7.6, "thermal_enthalpy": -1.1, "minus_T_times_entropy": 3.6}, "the_same_rise_by_the_structures'_B3LYP-D4_kJ_per_mol": 54.2}, "rates": [{"celsius": 25, "barrier_by_ωB97M-V_kJ_per_mol": 74.9, "log10_of_the_rate_per_second_with_1_mol_per_L_of_etchant": {"ωB97M-V": -0.3, "PBE0-D3(BJ)": 3.3, "r²SCAN-D4": 6.9, "LC-ωPBE-D3(BJ)": -3.3, "CCSD(T)": 3.4, "ωB97M-V in C-PCM": -0.9}, "log10_of_the_dilute_rate_constant_from_the_separate_reactants_by_ωB97M-V_L_per_mol_s": 3.8}, {"celsius": 80, "barrier_by_ωB97M-V_kJ_per_mol": 75.6, "log10_of_the_rate_per_second_with_1_mol_per_L_of_etchant": {"ωB97M-V": 1.7, "PBE0-D3(BJ)": 4.7, "r²SCAN-D4": 6.4, "LC-ωPBE-D3(BJ)": -0.8, "CCSD(T)": 4.9, "ωB97M-V in C-PCM": 1.2}}], "net_reaction": {"about": "That bond's reaction with the neutral reagent, between separate molecules in the continuum with no explicit water, each at 1 mol/L but for water, which is pure. The path's own products may differ from these, as by taking up water. Against eight measured equilibria, ωB97M-V's net reactions are 28 kJ/mol (109%) too favourable for the four in which HF replaces a borate's OH, and 6 (47%) off on average for the rest.", "smiles": "F[SiH2][GeH3] + OO >> O + O[SiH](F)[GeH3]", "free_energy_at_25_C_kJ_per_mol": {"ωB97M-V": -439.7, "PBE0-D3(BJ)": -433.1, "r²SCAN-D4": -436.7, "LC-ωPBE-D3(BJ)": -440.0, "CCSD(T)": -451.1, "ωB97M-V in C-PCM": -437.3}, "energy_without_thermal_terms_by_ωB97M-V_kJ_per_mol": -457.4}, "starts_in_the_search": 8496, "series": ["Si(GeH₃)–H, with H or F on the centre, in which what changes is the number of F groups on the centre", "SiH(GeH₃)F–H with each etchant"], "structures_ang": {"the separate cluster": ["F -0.662 1.178 1.840", "Si -0.801 -0.129 0.857", "Ge 0.796 0.071 -0.906", "H -0.567 -1.313 1.717", "H -2.202 -0.131 0.372", "H 0.481 1.301 -1.776", "H 2.213 0.217 -0.321", "H 0.741 -1.195 -1.783"], "the reactants' complex": ["F -2.088 0.013 -1.058", "Si -1.238 -0.509 -2.370", "Ge 0.425 -2.081 -1.690", "H -2.248 -1.119 -3.268", "O 0.100 0.917 1.236", "O -1.135 1.688 1.086", "O 1.188 1.920 3.408", "O -0.690 -1.504 1.873", "O 1.596 1.642 -0.793", "H -0.676 0.708 -2.998", "H -0.232 -3.278 -0.981", "H 1.466 -1.438 -0.759", "H 1.134 -2.584 -2.964", "H -1.587 1.215 0.364", "H 0.772 1.554 2.564", "H 1.655 2.720 3.126", "H -0.962 -1.456 2.801", "H -0.384 -0.569 1.645", "H 1.885 0.815 -1.206", "H 1.021 1.346 -0.016"], "held point 1": ["F 0.902 -0.317 -3.777", "Si 0.605 -0.079 -2.176", "Ge 1.892 -1.699 -0.982", "H 1.031 1.312 -1.902", "O -0.526 0.455 0.949", "O 0.428 0.312 2.049", "O -1.589 -1.947 0.684", "O -2.761 1.090 2.239", "O -0.256 2.984 0.278", "H -0.859 -0.224 -2.027", "H 1.103 -3.011 -0.805", "H 3.186 -2.001 -1.763", "H 2.289 -1.175 0.413", "H 1.194 -0.099 1.612", "H -1.151 -1.044 0.759", "H -0.947 -2.498 0.213", "H -1.908 0.866 1.759", "H -2.713 2.044 2.393", "H 0.415 3.026 -0.418", "H -0.335 2.004 0.502"], "intermediate 1": ["F -1.536 -1.348 -2.986", "Si -0.858 -1.330 -1.351", "Ge 1.288 -0.814 -2.332", "H -1.809 -0.255 -0.943", "O 0.013 -1.270 0.272", "O -0.898 -1.536 1.381", "O 1.791 0.493 1.224", "O -1.996 0.909 1.883", "O 0.159 2.586 1.758", "H -1.306 -2.731 -1.114", "H 2.527 -0.827 -1.401", "H 1.272 0.592 -2.988", "H 1.620 -1.794 -3.489", "H 1.149 -0.166 0.838", "H 2.454 0.623 0.529", "H 0.832 1.879 1.573", "H -2.549 1.118 1.114", "H -1.297 -0.642 1.559", "H 0.400 2.945 2.625", "H -1.256 1.568 1.849"], "saddle 1": ["F 0.270 -2.276 -0.495", "Si -0.816 -1.576 0.591", "Ge 0.763 -0.586 2.104", "H -2.046 -0.677 1.126", "O -1.671 -0.615 -0.527", "O -1.130 -0.577 -2.174", "O -1.604 2.213 -0.318", "O 1.413 0.205 -1.844", "O 1.204 2.469 -0.339", "H -1.402 -2.862 1.065", "H 0.566 -1.154 3.532", "H 2.246 -0.829 1.730", "H 0.576 0.945 2.225", "H -1.140 -1.531 -2.357", "H -0.634 2.374 -0.314", "H -1.675 1.238 -0.375", "H 1.829 -0.519 -1.352", "H 0.475 -0.104 -1.988", "H 1.336 1.634 -0.859", "H 1.440 2.229 0.570"], "the products' complex": ["F 2.558 0.639 1.172", "Si 1.308 -0.437 1.263", "Ge 2.027 -2.348 0.005", "H -0.687 -0.453 -0.691", "O -0.026 0.206 0.682", "O -1.414 1.828 -2.505", "O -2.271 0.490 2.106", "O -1.119 -0.798 -1.527", "O -0.158 2.735 -0.153", "H 1.242 -0.737 2.722", "H 3.399 -2.895 0.463", "H 1.011 -3.506 0.133", "H 2.143 -2.014 -1.500", "H -1.432 0.366 1.581", "H -1.006 2.263 -1.723", "H -0.754 3.195 0.457", "H -0.419 -1.292 -1.979", "H -2.959 0.076 1.565", "H -0.091 1.804 0.206", "H -1.352 0.874 -2.277"]}, "run_times": ["search by a learned potential (OrbMol-v2) plus a model of solvation, 2 runs (12 to 20 atoms): 329 to 1,463 s each on 16 vCPUs (AMD EPYC).", "convergence of saddles, with the descents to their ends, by B3LYP-D4 in C-PCM water, in PySCF, 2 runs (20 atoms): 388 to 480 s each on 8 vCPUs (AMD EPYC).", "relaxation of the lowest candidates by B3LYP-D4 in C-PCM water, in PySCF, 3 runs (20 atoms): 274 to 747 s each on 8 vCPUs (AMD EPYC).", "vibrations by B3LYP-D4 in C-PCM water, in PySCF, 5 runs (20 atoms): 269 to 414 s each on 16 vCPUs (AMD EPYC, Intel Xeon).", "search by a learned potential (OrbMol-v2) plus a model of solvation, 4 runs (3 to 9 atoms): 10 to 191 s each on 4 vCPUs (AMD EPYC).", "relaxation of the lowest candidates by B3LYP-D4 in C-PCM water, in PySCF, 5 runs (3 to 12 atoms): 17 to 139 s each on 4 vCPUs (AMD EPYC).", "vibrations by B3LYP-D4 in C-PCM water, in PySCF, 5 runs (3 to 12 atoms): 7 to 170 s each on 4 vCPUs (AMD EPYC).", "def2-TZVPD single points in PySCF, in four functionals in SMD water, and in ωB97M-V also in C-PCM and a vacuum, 10 runs (3 to 20 atoms): 18 to 550 s each on 4 vCPUs (AMD EPYC, Intel Xeon)."]}